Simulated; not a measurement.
{"formula": "C11H5F4NO", "space_group": "P-1", "property": "Bader charges", "method": {"name": "r²SCAN+rVV10, with Bader's analysis of the density", "program": "our DFT code", "known_error": "In our tests on over 100 crystals, our DFT code's and VASP's mean charges of an element differed by 0.01 e in the median, and by about 0.3 e at most, in perchlorates, where our DFT code's match a calculation with all the electrons."}, "notes": ["Sites are numbered by element in the order of the structure's list, and are given only where an element's atoms differ by 0.05 e or more.", "A Bader charge is not an oxidation state: in a salt it's usually smaller, and in an alloy it also counts how the atoms share the space.", "Our own script averages the atoms' charges, and gives any maximum of the density on a bond between two like atoms of a non-metal or metalloid to those atoms.", "The remaining notes are on the crystal's structure and ground state.", "In a crystal of molecules, the gap in r²SCAN+rVV10 was typically 35 to 45% narrower than by G₀W₀ in our tests."], "values": {"mean_charges_e": {"C": 0.37, "H": 0.25, "O": -1.26, "N": -1.34, "F": -0.67}, "charges_of_unlike_sites_e": {"C1": 1.53, "C2": -0.02, "C3": 0.03, "C4": 0.58, "C5": -0.01, "C6": -0.01, "C7": -0.01, "C8": 0.05, "C9": 0.65, "C10": 0.6, "C11": 0.63, "H1": 0.5, "H2": 0.09, "H3": 0.08, "H4": 0.09, "H5": 0.49}, "mean_basin_volumes_Å3": {"C": 8.9, "H": 4.5, "O": 16.8, "N": 15.7, "F": 15.6}}, "structure": {"cell": {"a": 4.93, "b": 7.047, "c": 13.054, "alpha": 100.26, "beta": 96.89, "gamma": 99.53}, "sites": [["C", "2i", 0.0102, 0.2875, 0.0904], ["C", "2i", 0.0293, 0.1243, 0.1475], ["C", "2i", 0.0356, 0.8092, 0.2514], ["C", "2i", 0.0465, 0.6547, 0.3055], ["C", "2i", 0.1928, 0.191, 0.8249], ["C", "2i", 0.1965, 0.0364, 0.8749], ["C", "2i", 0.2555, 0.1287, 0.2219], ["C", "2i", 0.2631, 0.9727, 0.2756], ["C", "2i", 0.2714, 0.6546, 0.378], ["C", "2i", 0.4902, 0.9701, 0.3515], ["C", "2i", 0.4978, 0.8141, 0.4005], ["H", "2i", 0.2341, 0.5065, 0.0373], ["H", "2i", 0.373, 0.0371, 0.933], ["H", "2i", 0.3658, 0.3141, 0.8422], ["H", "2i", 0.4282, 0.2523, 0.2416], ["H", "2i", 0.4313, 0.3564, 0.0928], ["O", "2i", 0.2215, 0.686, 0.9478], ["N", "2i", 0.2474, 0.4033, 0.083], ["F", "2i", 0.1698, 0.4964, 0.7126], ["F", "2i", 0.2784, 0.5073, 0.428], ["F", "2i", 0.2832, 0.1901, 0.5301], ["F", "2i", 0.2947, 0.8787, 0.6242]], "relaxed_in": "r²SCAN+rVV10", "starting_structure": "a measured one from the Crystallography Open Database"}, "ground_state": {"method": "r²SCAN+rVV10", "program": "our DFT code", "energy_above_hull_meV_per_atom": 285, "magnetic_order": "none"}, "run_times": {"this_property": ["Our DFT code, r²SCAN+rVV10 single point with Bader charges (44 atoms, 120 k-points): 40 s on 16 vCPUs (AMD EPYC)."]}}